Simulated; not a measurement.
{"formula": "AgTcCl5", "space_group": "P-1", "property": "effective masses", "method": {"name": "r²SCAN+rVV10 without spin–orbit coupling or phonons, as the bare bands' conductivity masses, averaged over each edge's carriers at 300 K", "program": "The DFT code and BoltzTraP2 26.3.1", "known_error": "We have no test on magnets, whose masses depend strongly on the functional."}, "notes": ["A carrier's mass is the harmonic mean over directions.", "The distance to the next band is the least at one k-point, among the states within 0.1 eV of the edge.", "The moments are held in their order, which a real crystal may have lost at 300 K. Another order, even of nearly the same energy, can halve or double a heavy mass.", "Values are capped at 50 mₑ. A heavier mass is only rough, and the interpolation's noise can make it far too light.", "The remaining notes are on the crystal's structure and ground state.", "Without a U, the gap in r²SCAN+rVV10 of a compound with moments on an open d shell can be several times too narrow.", "r²SCAN+rVV10 can choose the wrong magnetic order, or give one to a crystal that really has none."], "caution": "Some of these results are doubtful; see the notes after them.", "values": {"electron_mass_mₑ": 1.5, "electron_masses_by_direction_mₑ": {"along [111]": 0.49, "at 8° from [11−1]": "over 50", "at 12° from [1−10]": "over 50"}, "electron_mass_within_layers_mₑ": 0.98, "electron_density_of_states_mass_mₑ": 4.7, "effective_density_of_conduction_states_at_300_K_per_cm3": 2.6e+20, "distance_to_the_next_conduction_band_of_its_spin_eV": 0.12, "hole_mass_mₑ": 2.9, "hole_masses_by_direction_mₑ": {"at 2° from [1−1−1]": 1.4, "at 21° from [1−11]": 4.2, "at 26° from [110]": 26}, "hole_mass_within_layers_mₑ": 2.5, "hole_density_of_states_mass_mₑ": 4.4, "effective_density_of_valence_states_at_300_K_per_cm3": 2.3e+20, "distance_to_the_next_valence_band_of_its_spin_eV": 0.03}, "structure": {"cell": {"a": 6.815, "b": 7.8, "c": 8.068, "alpha": 104.12, "beta": 112.53, "gamma": 103.06}, "sites": [["Ag", "2i", 0.2312, 0.8034, 0.6891], ["Tc", "1a", 0, 0, 0], ["Tc", "1h", 0.5, 0.5, 0.5], ["Cl", "2i", 0.0142, 0.0381, 0.7264], ["Cl", "2i", 0.2224, 0.4272, 0.6026], ["Cl", "2i", 0.2338, 0.3317, 0.1627], ["Cl", "2i", 0.3123, 0.8998, 0.0665], ["Cl", "2i", 0.4124, 0.7632, 0.4593]], "relaxed_in": "r²SCAN+rVV10", "starting_structure": "a calculated one from the Alexandria database"}, "ground_state": {"method": "r²SCAN+rVV10", "program": "dft", "energy_above_hull_meV_per_atom": 53, "magnetic_order": "antiferromagnetic"}, "notes_on_the_results": {"notes": ["Electrons: 0.49 mₑ along [111], 110 at 8° from [11−1] and 240 at 12° from [1−10], with a harmonic mean of 1.46. Within the layers the mass runs from 0.49 mₑ along [111] to 190 at 13° from a, with a harmonic mean of 0.98, or 0.97 with the heavier counted as 50. Their density-of-states mass, with all bands and valleys, is 4.75 mₑ. At the edge's own wavevector, the next band of its spin lies 0.24 eV higher. Among the states within 0.1 eV of the edge, that vertical distance falls to about 0.12 eV.", "The gap of these bands, 1.00 eV, is well under HSE06's, 1.96, so their edges may be other states than the real ones, or have other shapes.", "The magnetic cell is twice as large as the crystal's primitive cell. That folds the bands, so the next band can be the same one, brought from another wavevector.", "The remaining notes are on the crystal's structure and ground state.", "The crystal's relaxation began in space group C2/c with 14 atoms in the primitive cell, and didn't keep that symmetry."]}, "run_times": {"this_property": ["r²SCAN+rVV10 single point with band energies, 9 runs (28 atoms, 64 k-points, spin-polarised): from 27 s (bands at 1 k-point) to 4.1 min (bands at 264 k-points) on 16 vCPUs, summing to 24 min.", "BoltzTraP2, band interpolation and Boltzmann transport (28 atoms, 24 bands, 553 irreducible k-points): 6 s on 4 vCPUs (Intel Xeon).", "Together these used 6.4 vCPU-hours."]}}